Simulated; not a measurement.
{"material": "amorphous SiO₂/largely crystalline HfO₂ with an oxide layer of 75% Rb and 25% Mg", "family": "dipole layers between amorphous silica and largely crystalline hafnia", "design": {"dopant": "Rb", "codopant": "Mg", "share": 25}, "added_cations_1e14_per_cm2": {"Mg": 1.81, "Rb": 5.44}, "method": "Learned potentials made this structure. NEP89 quenched the two films, and PET-MAD relaxed them, and then, with every mass set to 25 u, melted the middle of the stack at 5000 K, held it at 3200 K for 4.5 ps, cooled it to 1400 K in 9 ps and then to 100 K, and relaxed it. r²SCAN at 500 eV (PAW, Γ point, dipole correction) then relaxed it for up to 12 steps, towards 0.12 eV/Å. Atoms tagged 0 stayed where the potentials put them, and those tagged 2 moved as one body. The undoped stacks' and crystalline oxides' values were calculated beforehand in the DFT code, with the same PAW files. A threshold shift is the vacuum step of a blank, which is the same stack with a layer of HfO₂, less this stack's.", "check_against_measurements": "This method missed its check: for six elements, differences between mean shifts were 0.32 V off, where 0.25 was allowed and predicting no change gives 0.44. That supports a large change's direction, and not its size. The other quantities are unchecked. No measured shift was compared for Rb.", "limits": "There is no silicon channel, gate metal or fixed charge, and the layer was put at the interface by hand. The potentials have no explicit long-range electrostatics. PET-MAD's energies favour large dipoles more than r²SCAN's do, so it probably exaggerates differences between layers. The slab's free faces can set its gap. The melt's height is fixed by an assumed volume for each oxide, which the added thickness mostly repeats.", "note": "This is one small glass. Its step scatters from glass to glass by 0.6 to 1.2 V, depending on the layer, so only the mean of many is a prediction. A state's shares are as the DFT code divides it among the atoms, and another division would give other shares.", "zero_of_the_shifts": "The blank only adds HfO₂ to HfO₂, which should shift nothing, yet its vacuum step lies 0.26 ± 0.05 V from that of the stack with no layer, for an unknown cause. So the zero of these shifts is unsure by about that much, and those from the blank were mostly more negative than the measured ones.", "threshold_shift_of_all_cells_V": {"mean": -1.719, "standard_error": 0.12, "cells": 122, "mean_from_the_stack_with_no_layer": -1.463}, "r2SCAN": {"vacuum_step_hafnia_less_silica_eV": -0.313, "slab_gap_eV": 4.065, "highest_filled_state_shares": {"O": 0.95, "Si": 0.0, "Hf": 0.04, "Rb": 0.0, "Mg": 0.0}, "lowest_empty_state_shares": {"O": 0.56, "Si": 0.05, "Hf": 0.11, "Rb": 0.21, "Mg": 0.07}, "threshold_shift_V": -0.916, "largest_force_left_eV_per_angstrom": 0.11, "dopants": {"Mg": {"effective_coordination_number": 3.79, "oxygen_bond_angstrom": 1.941, "share_of_its_oxygens_on_Si": 0.0, "share_of_its_oxygens_on_Hf": 1.0}, "Rb": {"effective_coordination_number": 5.08, "oxygen_bond_angstrom": 2.928, "share_of_its_oxygens_on_Si": 0.63, "share_of_its_oxygens_on_Hf": 0.52}}, "Si_O_Si_bridges": 46, "oxygens_on_one_Si": 5, "O_O_bonds": 0}, "structure_from_the_learned_potentials": {"cell_angstrom": [10.5, 10.5, 29.0], "elements": "O Si O O Si Si O O O O O Si O Si O Si O O Si O O O O Si Si O Si O Si O Si O O O Si Si O O Si O O O Si O Si O Si Si Si O O O Si Si O O O Si O O O O O O O Si O O O O O O O O O Hf Hf O O O O O O O O Hf O O O O O O O Hf O O O O O O Hf Hf O O O O Hf O Hf Hf O O O Hf Hf O O O O Hf O O O Hf O Hf O O O Hf Hf Hf O Hf O Hf O Hf Hf Hf Hf O O Hf O O Rb O Mg O Mg Rb Rb Rb O Rb Rb", "tags": "1000001100100110001011011011110010101011100100010011000011100010000010102122111222221221122212122111122111111221111212211121222222222211112211111111111111111", "positions_angstrom": [[8.317, 9.526, 9.595], [5.124, 1.172, 6.194], [5.323, 3.706, 8.532], [8.865, 1.651, 5.897], [7.66, 2.62, 6.416], [10.136, 1.412, 6.867], [7.874, 2.264, 13.009], [4.072, 0.329, 10.203], [8.237, 4.099, 6.163], [4.528, 6.225, 8.538], [10.346, 9.283, 11.853], [8.641, 9.618, 8.024], [7.549, 8.554, 5.172], [3.085, 1.606, 12.704], [0.54, 1.118, 10.036], [0.167, 6.698, 8.558], [8.772, 8.165, 7.322], [3.753, 8.69, 8.999], [2.925, 10.034, 9.392], [9.89, 0.076, 7.745], [0.908, 3.711, 10.108], [4.686, 1.106, 12.584], [0.75, 8.021, 7.762], [9.77, 7.812, 11.465], [0.758, 0.192, 11.43], [2.434, 0.303, 8.057], [7.206, 8.824, 10.537], [8.117, 7.922, 11.535], [2.254, 3.916, 10.981], [3.349, 4.562, 9.969], [5.025, 7.752, 8.582], [9.002, 6.321, 5.353], [6.096, 1.856, 10.297], [10.246, 2.674, 7.895], [9.189, 2.522, 12.17], [6.013, 2.256, 8.729], [10.255, 1.276, 12.38], [3.163, 4.462, 7.134], [10.4, 2.544, 9.59], [2.854, 2.465, 11.361], [6.337, 9.928, 11.362], [3.552, 1.296, 5.814], [1.809, 5.321, 6.832], [2.049, 0.352, 12.596], [9.44, 5.14, 6.382], [1.423, 5.681, 8.385], [2.34, 0.419, 6.448], [9.927, 5.391, 13.522], [8.935, 7.883, 5.713], [7.305, 10.165, 7.299], [1.792, 9.625, 10.443], [9.787, 4.016, 12.669], [4.047, 4.688, 8.526], [1.264, 8.144, 6.212], [5.156, 1.198, 7.832], [0.493, 4.634, 6.112], [6.174, 7.887, 9.725], [5.312, 0.694, 11.129], [9.056, 2.722, 10.505], [9.471, 5.82, 7.859], [0.996, 1.225, 6.042], [10.416, 8.448, 5.309], [10.211, 6.737, 12.589], [2.024, 6.709, 5.966], [6.22, 2.295, 5.704], [6.49, 9.203, 6.251], [7.465, 2.416, 8.02], [5.609, 8.139, 7.106], [10.268, 7.19, 10.04], [2.268, 9.375, 5.925], [2.215, 4.791, 12.316], [5.518, 10.246, 5.516], [4.47, 5.001, 23.778], [5.592, 5.095, 20.135], [6.954, 10.249, 22.01], [8.429, 3.25, 23.397], [9.675, 6.887, 19.458], [8.88, 1.296, 18.927], [3.061, 4.732, 19.561], [1.704, 3.246, 22.011], [4.472, 8.498, 23.775], [6.951, 3.251, 22.015], [9.677, 3.258, 21.81], [4.472, 1.5, 23.775], [0.674, 5.272, 14.538], [5.839, 5.001, 22.305], [4.43, 10.252, 21.818], [8.216, 4.103, 18.768], [0.486, 1.457, 20.263], [1.704, 6.746, 22.014], [2.03, 1.494, 23.825], [9.724, 1.502, 23.764], [0.042, 6.358, 17.78], [0.591, 4.997, 22.297], [2.494, 6.835, 18.393], [7.284, 8.501, 23.826], [2.029, 4.994, 23.827], [3.248, 1.559, 19.325], [8.552, 8.746, 19.298], [5.648, 1.475, 20.223], [2.522, 4.531, 14.447], [0.594, 8.496, 22.294], [4.426, 6.752, 21.819], [5.387, 3.351, 18.045], [5.198, 6.818, 18.127], [3.191, 8.077, 16.144], [9.639, 3.047, 19.621], [3.184, 8.683, 19.84], [2.506, 8.812, 17.916], [0.594, 1.496, 22.294], [7.285, 1.499, 23.825], [5.691, 8.634, 20.17], [0.961, 10.167, 18.11], [9.882, 10.194, 19.595], [4.4, 3.132, 19.714], [2.03, 8.498, 23.825], [6.316, 5.319, 16.257], [6.953, 6.749, 22.015], [1.707, 10.247, 22.008], [4.73, 6.777, 15.994], [4.148, 9.99, 17.817], [0.398, 8.349, 20.136], [9.723, 5.002, 23.771], [1.516, 5.033, 18.151], [9.724, 8.498, 23.766], [8.43, 6.748, 23.398], [4.424, 3.255, 21.82], [9.677, 6.751, 21.809], [7.282, 4.999, 23.828], [3.175, 3.246, 23.404], [8.431, 10.248, 23.395], [5.842, 1.499, 22.303], [9.68, 10.25, 21.809], [3.177, 10.246, 23.401], [0.186, 5.054, 20.076], [6.529, 4.98, 18.232], [2.526, 4.543, 16.457], [3.986, 6.679, 19.752], [3.176, 6.746, 23.404], [5.842, 8.5, 22.303], [4.498, 10.326, 19.746], [7.903, 6.657, 18.042], [0.557, 3.166, 18.145], [8.011, 6.925, 15.933], [8.597, 5.643, 14.423], [9.041, 8.432, 15.62], [7.858, 10.106, 13.844], [4.025, 5.802, 14.355], [6.816, 8.128, 18.741], [2.997, 2.542, 14.028], [1.509, 1.509, 18.608], [6.31, 4.464, 12.836], [4.76, 1.556, 16.09], [0.934, 8.756, 14.618], [6.27, 7.868, 15.49], [3.03, 7.318, 11.64], [9.039, 3.097, 15.978]]}, "structure_after_r2SCAN": {"cell_angstrom": [10.5, 10.5, 29.0], "elements": "O Si O O Si Si O O O O O Si O Si O Si O O Si O O O O Si Si O Si O Si O Si O O O Si Si O O Si O O O Si O Si O Si Si Si O O O Si Si O O O Si O O O O O O O Si O O O O O O O O O Hf Hf O O O O O O O O Hf O O O O O O O Hf O O O O O O Hf Hf O O O O Hf O Hf Hf O O O Hf Hf O O O O Hf O O O Hf O Hf O O O Hf Hf Hf O Hf O Hf O Hf Hf Hf Hf O O Hf O O Rb O Mg O Mg Rb Rb Rb O Rb Rb", "tags": "1000001100100110001011011011110010101011100100010011000011100010000010102122111222221221122212122111122111111221111212211121222222222211112211111111111111111", "positions_angstrom": [[8.317, 9.531, 9.594], [5.124, 1.172, 6.194], [5.323, 3.706, 8.532], [8.865, 1.651, 5.897], [7.66, 2.62, 6.416], [10.136, 1.412, 6.867], [7.823, 2.18, 12.932], [4.058, 0.324, 10.185], [8.237, 4.099, 6.163], [4.528, 6.225, 8.538], [10.345, 9.223, 11.831], [8.641, 9.618, 8.024], [7.549, 8.554, 5.172], [3.042, 1.564, 12.631], [0.54, 1.084, 10.01], [0.167, 6.698, 8.558], [8.772, 8.165, 7.322], [3.753, 8.69, 8.999], [2.912, 10.019, 9.388], [9.89, 0.076, 7.745], [0.872, 3.688, 10.052], [4.651, 1.075, 12.555], [0.75, 8.021, 7.762], [9.756, 7.766, 11.458], [0.728, 0.137, 11.394], [2.434, 0.303, 8.057], [7.21, 8.814, 10.531], [8.103, 7.9, 11.532], [2.214, 3.884, 10.921], [3.327, 4.54, 9.942], [5.025, 7.752, 8.582], [9.002, 6.321, 5.353], [6.09, 1.84, 10.289], [10.246, 2.674, 7.895], [9.144, 2.431, 12.106], [6.013, 2.256, 8.729], [10.204, 1.19, 12.327], [3.163, 4.462, 7.134], [10.383, 2.501, 9.573], [2.823, 2.435, 11.296], [6.323, 9.912, 11.341], [3.552, 1.296, 5.814], [1.809, 5.321, 6.832], [2.017, 0.312, 12.54], [9.44, 5.14, 6.382], [1.423, 5.681, 8.385], [2.34, 0.419, 6.448], [9.941, 5.281, 13.409], [8.935, 7.883, 5.713], [7.305, 10.165, 7.299], [1.766, 9.583, 10.405], [9.801, 3.895, 12.577], [4.047, 4.688, 8.526], [1.264, 8.144, 6.212], [5.156, 1.198, 7.832], [0.493, 4.634, 6.112], [6.186, 7.879, 9.709], [5.3, 0.678, 11.109], [9.016, 2.642, 10.446], [9.471, 5.82, 7.859], [0.996, 1.225, 6.042], [10.416, 8.448, 5.309], [10.234, 6.65, 12.517], [2.024, 6.709, 5.966], [6.22, 2.295, 5.704], [6.49, 9.203, 6.251], [7.465, 2.416, 8.02], [5.609, 8.139, 7.106], [10.225, 7.185, 10.013], [2.268, 9.375, 5.925], [2.118, 4.769, 12.232], [5.518, 10.246, 5.516], [4.543, 4.833, 23.431], [5.672, 4.918, 19.794], [7.028, 10.082, 21.664], [8.503, 3.082, 23.05], [9.712, 6.76, 19.146], [8.915, 1.135, 18.558], [3.113, 4.564, 19.298], [1.778, 3.079, 21.665], [4.545, 8.331, 23.428], [7.025, 3.083, 21.668], [9.75, 3.09, 21.463], [4.546, 1.332, 23.428], [0.632, 5.14, 14.479], [5.913, 4.833, 21.958], [4.503, 10.084, 21.471], [8.264, 3.904, 18.381], [0.537, 1.292, 19.902], [1.778, 6.579, 21.667], [2.103, 1.327, 23.478], [9.798, 1.334, 23.417], [0.122, 6.26, 17.5], [0.664, 4.829, 21.95], [2.553, 6.666, 18.135], [7.357, 8.333, 23.479], [2.102, 4.826, 23.48], [3.304, 1.4, 18.939], [8.584, 8.593, 18.994], [5.694, 1.306, 19.874], [2.501, 4.454, 14.318], [0.667, 8.328, 21.948], [4.499, 6.584, 21.472], [5.421, 3.189, 17.696], [5.249, 6.654, 17.826], [3.118, 7.889, 15.87], [9.683, 2.876, 19.28], [3.23, 8.532, 19.549], [2.489, 8.634, 17.655], [0.668, 1.328, 21.947], [7.358, 1.331, 23.478], [5.745, 8.468, 19.83], [0.969, 10.03, 17.739], [9.916, 10.048, 19.25], [4.45, 2.955, 19.378], [2.103, 8.33, 23.478], [6.318, 5.192, 15.932], [7.027, 6.582, 21.668], [1.78, 10.079, 21.662], [4.693, 6.642, 15.756], [4.149, 9.779, 17.487], [0.468, 8.21, 19.767], [9.796, 4.834, 23.424], [1.55, 4.894, 17.931], [9.798, 8.33, 23.419], [8.504, 6.58, 23.052], [4.498, 3.087, 21.473], [9.75, 6.583, 21.463], [7.356, 4.832, 23.481], [3.248, 3.078, 23.057], [8.504, 10.08, 23.048], [5.915, 1.331, 21.956], [9.754, 10.082, 21.463], [3.25, 10.078, 23.054], [0.228, 4.878, 19.74], [6.571, 4.796, 17.903], [2.664, 4.469, 16.282], [4.048, 6.513, 19.447], [3.25, 6.578, 23.057], [5.916, 8.332, 21.956], [4.546, 10.15, 19.403], [7.946, 6.487, 17.743], [0.604, 3.013, 17.798], [7.948, 6.804, 15.664], [8.559, 5.532, 14.203], [8.966, 8.337, 15.424], [7.687, 10.061, 13.875], [4.009, 5.704, 14.096], [6.86, 7.965, 18.413], [2.922, 2.473, 13.958], [1.556, 1.356, 18.24], [6.283, 4.398, 12.872], [4.763, 1.39, 15.846], [0.858, 8.77, 14.545], [6.203, 7.763, 15.216], [3.049, 7.285, 11.697], [9.071, 2.86, 15.71]]}, "run_times": ["melt and quench of 2 cells with the learned potential PET-MAD, 64 runs (157 atoms): 2,213 to 6,063 s each on 4 vCPUs (AMD EPYC, Intel Xeon).", "r²SCAN relaxation, 122 runs (157 atoms): 121 to 1,077 s each on 16 vCPUs (AMD EPYC, Intel Xeon).", "HSE06 single point, 4 runs (157 atoms): 434 to 821 s each on 16 vCPUs (AMD EPYC, Intel Xeon)."]}